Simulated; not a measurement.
{"formula": "ZrNi4Sn", "space_group": "F-43m", "property": "relaxed structure and formation energy", "method": {"name": "r²SCAN", "program": "dft", "known_error": "On magnetic metals in our tests, it missed measured formation enthalpies by 0.08 eV per atom and volumes by 2% on average."}, "notes": ["A learned potential took the relaxation's first steps, and DFT finished it. No distortion of lower symmetry was looked for, except any that an order of spins or orbitals brings, so the crystal may be unstable against one.", "The values with spin–orbit coupling rest on a further run, with no atom moved and the spins started along c. All the others leave it out.", "The hull is built from a list of measured and predicted phases of these elements, in the same method. Most of those were relaxed by a learned potential and then loosely by DFT, which in a few left the potential's cell as it was.", "In our tests the cohesive energies of 22 transition metals missed by 0.4 eV per atom on average, and a compound carries its elements' errors in proportion.", "The states at the Fermi level are averaged over about 0.1 eV.", "The formation energy is relative to ω-Zr (lower in r²SCAN than its usual form), ferromagnetic fcc Ni and grey Sn.", "Our list of phases has no other structure of this formula, so none was compared.", "r²SCAN puts grey tin, the reference for Sn, about 0.1 eV per atom too far below white tin, the metal (against the real difference in Mehl et al., arXiv:2010.07168). So a metal's formation energy can be about 0.1 eV too high for each Sn atom, as our fit to measured intermetallics also finds, with a wide scatter. That changes its energy above the hull only where elemental Sn is a competing phase."], "caution": "Some of these results are doubtful; see the notes after them.", "values": {"formation_energy_eV_per_atom": -0.359, "energy_above_hull_meV_per_atom": 29, "cohesive_energy_eV_per_atom": 4.95, "band_gap_eV": 0.0, "states_at_fermi_level_per_eV_per_atom": 0.83, "unenhanced_sommerfeld_coefficient_mJ_per_K2_per_mol_of_atoms": 1.95, "density_g_per_cm3": 9.11, "volume_Å3_per_atom": 13.51, "magnetic_order": "ferromagnetic", "kind_of_order_is_decided_in_this_method": false, "net_moment_μB_per_formula_unit": 0.64, "formation_energy_with_spin_orbit_eV_per_atom": -0.358, "band_gap_with_spin_orbit_eV": 0.0, "states_at_fermi_level_with_spin_orbit_per_eV_per_atom": 0.84, "dimensions_of_bonding": 3, "is_polar": false, "nearest_neighbours_Å": {"Ni–Ni": 2.43, "Ni–Sn": 2.85, "Zr–Ni": 2.85}, "neighbours": {"Zr": "12 Ni at 2.85 Å and 4 Sn at 2.97 Å", "Ni": "6 Ni at 2.43 Å, 3 Zr at 2.85 Å and 3 Sn at 2.85 Å [icosahedron]", "Sn": "12 Ni at 2.85 Å and 4 Zr at 2.97 Å"}, "lowest_mixture_of_other_formulas": [{"formula": "Zr2Ni7", "space_group": "C2/m", "share_of_atoms": 0.562, "formation_energy_eV_per_atom": -0.402, "structure_is_from": "the Materials Project"}, {"formula": "Ni3Sn2", "space_group": "Pnma", "share_of_atoms": 0.312, "formation_energy_eV_per_atom": -0.215, "structure_is_from": "the Materials Project"}, {"formula": "ZrNiSn", "space_group": "F-43m", "share_of_atoms": 0.125, "formation_energy_eV_per_atom": -0.754, "structure_is_from": "the Materials Project"}], "energy_above_that_mixture_meV_per_atom": 29}, "structure": {"cell": {"a": 6.87}, "sites": [["Zr", "4a", 0, 0, 0], ["Ni", "16e", 0.6252, 0.6252, 0.6252], ["Sn", "4c", 0.25, 0.25, 0.25]], "relaxed_in": "r²SCAN", "before_relaxation": {"source": "a calculated one from the Materials Project", "space_group": "F-43m", "cell": {"a": 6.928}, "sites": [["Zr", "4a", 0, 0, 0], ["Ni", "16e", 0.6254, 0.6254, 0.6254], ["Sn", "4c", 0.25, 0.25, 0.25]]}}, "notes_on_the_results": {"notes": ["The relaxed crystal is itself among the listed phases, one from the Materials Project, and the Materials Project or the COD lists a sample in its space group.", "The magnetic order is undecided, since the lowest states are too close to rank with confidence. DFT often gives a metal weak moments that the real one lacks, so this one's may not be real."]}, "run_times": {"relaxation_and_ground_state": ["r²SCAN single point, 11 runs: from 6 s (6 atoms, 8×8×8 k-mesh, light settings) to 1.8 min (12 atoms, 500 k-points, spin-polarised) on 4 vCPUs, summing to 8.0 min.", "r²SCAN relaxation (6 atoms, 8×8×8 k-mesh, spin-polarised, 4 steps): 51 s on 4 vCPUs (Intel Xeon 6975P-C).", "r²SCAN single point with band energies (6 atoms, 10×10×10 k-mesh, bands at 108 k-points, spin-polarised): 49 s on 4 vCPUs (Intel Xeon 6975P-C).", "r²SCAN single point with density of states (6 atoms, 6×6×6 k-mesh, 12×12×12 k-mesh for the density of states, spin-polarised): 22 s on 4 vCPUs (AMD EPYC).", "r²SCAN+SOC single point with density of states (6 atoms, 6×6×6 k-mesh, 12×12×12 k-mesh for the density of states): 2.8 min on 4 vCPUs (Intel Xeon 6975P-C).", "Together these used 51 vCPU-minutes."]}}